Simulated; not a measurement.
{"formula": "La3PSe2", "space_group": "Immm", "property": "plasma frequency and Fermi velocity", "method": {"name": "r²SCAN+rVV10", "program": "The DFT code and BoltzTraP2 26.3.1", "known_error": "In our tests on 28 metals, its plasma frequencies missed the measured ones by 13% in the median and were mostly too high, most of all in the magnets Fe and FeSn, at 1.7 and 2.6 times the measured."}, "notes": ["BoltzTraP2 interpolated the bands from 560 irreducible k-points. The sums over the Fermi surface are at 300 K, without spin–orbit coupling. The plasma frequency is Drude's, unscreened. All electrons are taken to have one mean free path λ, which isn't calculated. Correlations that make electrons heavier are left out."], "values": {"plasma_frequency_eV": 4.41, "rms_fermi_velocity_1e5_m_per_s": 6.9, "resistivity_times_mean_free_path_1e-16_ohm_m2": 17.9, "lowest_plasma_frequency_eV": 3.96, "highest_plasma_frequency_eV": 4.83, "resistivity_times_mean_free_path_along_best_axis_1e-16_ohm_m2": 15.3, "resistivity_times_mean_free_path_along_worst_axis_1e-16_ohm_m2": 21.1}, "structure": {"cell": {"a": 4.274, "b": 6.059, "c": 12.949}, "sites": [["La", "2a", 0, 0, 0], ["La", "4i", 0, 0, 0.3435], ["P", "2d", 0.5, 0, 0.5], ["Se", "4j", 0.5, 0, 0.1691]], "relaxed_in": "r²SCAN+rVV10", "starting_structure": "a calculated one from the Alexandria database"}, "ground_state": {"method": "r²SCAN+rVV10", "program": "dft", "energy_above_hull_meV_per_atom": 2, "magnetic_order": "none"}, "notes_on_the_results": {"notes": ["The plasma frequency is 4.83 eV along b, 4.39 along a and 3.96 along c, with a root mean square of 4.41. On their own k-mesh, these sums have 0.44 states per eV and atom at the Fermi level.", "The resistivity times λ is 15.3 × 10⁻¹⁶ Ω m² along b, 18.1 along a and 21.1 along c, with a harmonic mean of 17.9."]}, "run_times": {"this_property": ["r²SCAN+rVV10 single point with band energies (6 atoms, 243 k-points, bands at 93 k-points): 17 s on 4 vCPUs (AMD EPYC).", "r²SCAN+rVV10 single point with band energies, 4 runs (6 atoms, 243 k-points): from 13 s (bands at 192 k-points) to 15 s (bands at 560 k-points) on 16 vCPUs (AMD EPYC), summing to 55 s.", "BoltzTraP2, band interpolation and Boltzmann transport, 3 runs (6 atoms, 4 bands): from 6 s (93 irreducible k-points) to 7 s (192 irreducible k-points) on 4 vCPUs (AMD EPYC), summing to 19 s.", "Together these used 17 vCPU-minutes."]}}